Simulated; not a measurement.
{"formula": "Ba2ScCl7", "space_group": "P2_1/c", "property": "relaxed structure and formation energy", "method": {"name": "r²SCAN+rVV10", "program": "dft"}, "notes": ["A learned potential took the relaxation's first steps, and DFT finished it. No distortion of lower symmetry was looked for, except any that an order of spins or orbitals brings, so the crystal may be unstable against one.", "The hull is built from a list of measured and predicted phases of these elements, in the same method. Most of those were relaxed by a learned potential and then loosely by DFT, which in a few left the potential's cell as it was.", "In our tests the cohesive energies of 22 transition metals missed by 0.4 eV per atom on average, and a compound carries its elements' errors in proportion.", "A label such as Ba1 counts that element's sites, in the structure's order.", "The formation energy is relative to bcc Ba, hcp Sc (ferromagnetic in r²SCAN+rVV10, unlike the real metal; the moments lower that metal by about 40 meV per Sc atom) and Cl₂ molecules.", "The gap of a halide in r²SCAN+rVV10 is typically 25 to 35% too narrow, by our tests."], "caution": "Some of these results are doubtful; see the notes after them.", "structure": {"cell": {"a": 6.865, "b": 13.419, "c": 11.985, "beta": 95.67}, "sites": [["Ba", "4e", 0.2381, 0.1621, 0.0093], ["Ba", "4e", 0.2394, 0.5748, 0.1319], ["Sc", "4e", 0.2971, 0.6313, 0.7041], ["Cl", "4e", 0.0291, 0.7438, 0.7357], ["Cl", "4e", 0.0397, 0.5002, 0.6545], ["Cl", "4e", 0.1275, 0.1237, 0.5224], ["Cl", "4e", 0.2721, 0.6949, 0.5077], ["Cl", "4e", 0.3753, 0.563, 0.8901], ["Cl", "4e", 0.4574, 0.0098, 0.8585], ["Cl", "4e", 0.4527, 0.2335, 0.2586]], "relaxed_in": "r²SCAN+rVV10", "before_relaxation": {"source": "a calculated one from the Materials Project", "space_group": "P2_1/c", "cell": {"a": 7.012, "b": 13.674, "c": 12.261, "beta": 95.43}, "sites": [["Ba", "4e", 0.2343, 0.1631, 0.0146], ["Ba", "4e", 0.2399, 0.5727, 0.1314], ["Sc", "4e", 0.3012, 0.6334, 0.7047], ["Cl", "4e", 0.0379, 0.7453, 0.7382], ["Cl", "4e", 0.0477, 0.5036, 0.6564], ["Cl", "4e", 0.1259, 0.123, 0.5176], ["Cl", "4e", 0.2734, 0.6942, 0.5116], ["Cl", "4e", 0.3795, 0.5669, 0.8888], ["Cl", "4e", 0.4516, 0.0153, 0.8575], ["Cl", "4e", 0.4539, 0.2312, 0.2612]]}}, "values": {"formation_energy_eV_per_atom": -2.814, "energy_above_hull_meV_per_atom": 8, "cohesive_energy_eV_per_atom": 4.6, "band_gap_eV": 4.01, "gap_is_direct": true, "least_direct_gap_eV": 4.01, "density_g_per_cm3": 3.43, "volume_Å3_per_atom": 27.47, "magnetic_order": "none", "dimensions_of_bonding": 3, "is_polar": false, "nearest_neighbours_Å": {"Sc–Cl": 2.42, "Ba–Cl": 2.98}, "neighbours": {"Ba1": "10 Cl at 2.98 to 3.75 Å [1 more Cl at 3.92 Å]", "Ba2": "9 Cl at 3.03 to 3.49 Å", "Sc": "6 Cl at 2.42 to 2.52 Å [ScCl₆ octahedron, angles 84 to 101°]", "Cl1 and Cl5": "1 Sc at 2.42 to 2.44 Å and 2 Ba at 3.13 to 3.48 Å", "Cl2, Cl4 and Cl6": "1 Sc at 2.49 to 2.52 Å and 3 Ba at 3.18 to 3.52 Å", "Cl3": "3 Ba (1 at 2.98, 1 at 3.03 and 1 at 3.05 Å)", "Cl7": "1 Sc at 2.51 Å and 3 Ba (1 at 3.19, 1 at 3.34 and 1 at 3.75 Å)"}, "lowest_mixture_of_other_formulas": [{"formula": "BaCl2", "space_group": "Pnma", "share_of_atoms": 0.6, "formation_energy_eV_per_atom": -3.03, "structure_is_from": "the Materials Project"}, {"formula": "ScCl3", "space_group": "R-3", "share_of_atoms": 0.4, "formation_energy_eV_per_atom": -2.51, "structure_is_from": "the Materials Project"}], "energy_above_that_mixture_meV_per_atom": 8}, "notes_on_the_results": {"notes": ["Through its 10 Cl, Ba1 shares faces with 1 Ba and 2 Sc, edges with 5 Ba and 1 Sc, and corners with 6 Ba and 1 Sc. Through its 9 Cl, Ba2 shares faces with 1 Ba and 1 Sc, edges with 5 Ba and 1 Sc, and corners with 2 Ba and 2 Sc. Through its 6 Cl, Sc shares faces with 3 Ba, edges with 2 Ba, and corners with 3 Ba.", "Another structure of this formula, one from the Materials Project in space group P2_1, is level with the crystal, and has nearly the same volume.", "The relaxed crystal is itself among the listed phases, one from the Materials Project, and the Materials Project or the COD lists a sample in its space group.", "No moments survive from a start with parallel spins.", "The band gap is direct, at Γ."], "on_the_method": {"known_error": "On compounds with a large volume per atom in our tests, it missed measured formation enthalpies by 0.06 eV per atom and volumes by 1.7% on average. Its competing phases and elements may have used any of our builds. Put on one zero, their energies agreed within 0.13 meV per atom in nine of ten, but about one magnetic run in fifty ended in another state."}}, "run_times": {"relaxation_and_ground_state": ["The learned potential PET-MAD, first guess at the structure, which DFT may not use (40 atoms): 18 s on 4 vCPUs (AMD EPYC).", "r²SCAN+rVV10 single point, 2 runs (40 atoms): 24 s (12 k-points, spin-polarised) and 25 s (54 k-points) on 16 vCPUs.", "r²SCAN+rVV10 relaxation (40 atoms, 12 k-points, 6 steps): 20 s on 16 vCPUs (AMD EPYC).", "r²SCAN+rVV10 single point with band energies, 2 runs (40 atoms, 12 k-points): 15 s (bands at 5 k-points) and 25 s (bands at 32 k-points) on 16 vCPUs.", "Together these used 30 vCPU-minutes."]}}